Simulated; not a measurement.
{"formula": "ZnSn2O5", "space_group": "Cmcm", "property": "surface energy and band edges", "of": {"face": "(0 0 1)", "terminations": ["ZnO, with O at 1.40 Å beneath it as cut", "O, with SnO at 0.51 Å beneath it as cut"]}, "method": {"name": "r²SCAN on a slab, with HSE06 for the band edges that are marked so", "program": "dft", "known_error": "In our tests on ten faces, ionisation energies were on average 0.4 eV off in HSE06 and 0.8 in r²SCAN, and up to 1.1 and 1.7 too low (MgO), and seven faces' affinities 0.3 and 0.4 eV off on average, and up to 0.9 and 1.2; the surface energy is untested."}, "notes": ["The band edges are the crystal's own, and leave out the face's states in the gap, which either side may hold.", "The cut breaks 9.8 Zn–O (1.95 to 2.34 Å) and 4.9 Sn–O (2.09 Å) bonds per nm², for the two new faces together.", "The slab's two sides differ, so its energy and stress are their means, and any pair of numbers is in the order of the terminations.", "The slab is bare and stoichiometric. A learned potential (PET-OMat) chose its cut and starting positions, from which r²SCAN relaxed it, with its middle held. A reconstruction may have been missed.", "The values leave out spin–orbit coupling.", "The remaining notes are on the crystal's structure and ground state.", "The gap of an oxide of Zn, Cd, In or tetravalent Sn in r²SCAN is often half the real one."], "caution": "Some of these results are doubtful; see the notes after them.", "values": {"mean_surface_energy_J_per_m2": 1.12, "ionisation_energy_eV": [5.88, 6.72], "electron_affinity_eV": [4.25, 5.09], "ionisation_energy_hse06_eV": [6.62, 7.54], "electron_affinity_hse06_eV": [3.87, 4.8], "empty_surface_states_below_conduction_bottom_eV": 0.27, "mean_tensile_surface_stress_averaged_over_directions_N_per_m": 0.4, "outer_atoms_move_out_from_slab_middle_A": [{"Zn": -0.23, "O": -0.14}, {"O": 0.05}]}, "structure": {"cell": {"a": 3.937, "b": 10.326, "c": 10.28}, "sites": [["Zn", "4c", 0, 0.1823, 0.25], ["Sn", "8f", 0, 0.1368, 0.567], ["O", "4c", 0, 0.7752, 0.25], ["O", "8f", 0, 0.0513, 0.1135], ["O", "8f", 0, 0.3076, 0.06]], "relaxed_in": "r²SCAN", "starting_structure": "a calculated one from the Alexandria database", "slab": {"atoms": 32, "thickness_A": 20.6, "surface_cell": {"a": 3.94, "b": 5.53, "gamma": 69.1}}}, "ground_state": {"method": "r²SCAN", "program": "dft", "energy_above_hull_meV_per_atom": 85, "magnetic_order": "none"}, "notes_on_the_results": {"notes": ["The surface stress isn't converged with thickness: a thinner slab gives 0.9 N/m.", "Another cut of this face gives 1.21 J/m²."]}, "run_times": {"this_property": ["The learned potential PET-OMat, first guess at the structure, which DFT may not use (16 atoms): 12 s on 4 vCPUs (AMD EPYC).", "The learned potential PET-OMat, screening and relaxations of candidate slabs, 3 runs (at most 128 atoms): from 37 s (1 face) to 6.4 min (15 faces) on 16 vCPUs (Intel Xeon), summing to 7.8 min.", "r²SCAN relaxation in a fixed cell, 7 runs (cell with vacuum): from 18 s (32 atoms, 9 k-points, 5 steps) to 2.3 min (144 atoms, 4 k-points, 9 steps) on 16 vCPUs, summing to 5.1 min.", "r²SCAN relaxation in a fixed cell (16 atoms, 15 k-points, cell with vacuum, 5 steps): 27 s on 4 vCPUs (AMD EPYC).", "r²SCAN single point, 8 runs (cell with vacuum): from 14 s (32 atoms, 36 k-points) to 45 s (144 atoms, 4 k-points) on 16 vCPUs (AMD EPYC), summing to 3.5 min.", "r²SCAN single point, 9 runs: from 9 s (16 atoms, 108 k-points) to 47 s (32 atoms, 12 k-points, cell with vacuum) on 4 vCPUs (AMD EPYC), summing to 3.5 min.", "r²SCAN single point with band energies, 4 runs (cell with vacuum): from 36 s (32 atoms, 36 k-points, bands at 43 k-points) to 95 s (144 atoms, 4 k-points, bands at 12 k-points) on 16 vCPUs (AMD EPYC), summing to 4.5 min.", "r²SCAN single point with band energies, 2 runs (16 atoms, bands at 1 k-point): 9 s (81 k-points) and 9 s (48 k-points) on 4 vCPUs (AMD EPYC).", "HSE06 single point with band energies (16 atoms, 81 k-points, bands at 3 k-points): 44 s on 16 vCPUs (AMD EPYC).", "HSE06 single point, 4 runs (cell with vacuum): from 25 s (16 atoms, 16 k-points) to 3.8 min (96 atoms, 4 k-points) on 16 vCPUs (AMD EPYC), summing to 6.3 min.", "Together these used 7.7 vCPU-hours.", "These runs were for 4 cuts of its faces together."]}}